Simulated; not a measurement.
{"formula": "YScW4", "space_group": "F-43m", "property": "plasma frequency and Fermi velocity", "method": {"name": "r²SCAN", "program": "The DFT code and BoltzTraP2 26.3.1", "known_error": "In our tests on 28 metals, its plasma frequencies missed the measured ones by 13% in the median and were mostly too high, most of all in the magnets Fe and FeSn, at 1.7 and 2.6 times the measured."}, "notes": ["BoltzTraP2 interpolated the bands from 72 irreducible k-points. The sums over the Fermi surface are at 300 K, without spin–orbit coupling. The plasma frequency is Drude's, unscreened. All electrons are taken to have one mean free path λ, which isn't calculated. Correlations that make electrons heavier are left out."], "values": {"plasma_frequency_eV": 5.09, "rms_fermi_velocity_1e5_m_per_s": 4.22, "resistivity_times_mean_free_path_1e-16_ohm_m2": 8.54}, "structure": {"cell": {"a": 7.719}, "sites": [["Y", "4a", 0, 0, 0], ["Sc", "4c", 0.25, 0.25, 0.25], ["W", "16e", 0.6251, 0.6251, 0.6251]], "relaxed_in": "r²SCAN", "starting_structure": "a calculated one from the Alexandria database"}, "ground_state": {"method": "r²SCAN", "program": "dft", "energy_above_hull_meV_per_atom": 161, "magnetic_order": "none"}, "notes_on_the_results": {"notes": ["On their own k-mesh, these sums have 1.07 states per eV and atom at the Fermi level."]}, "run_times": {"this_property": ["r²SCAN single point with band energies, 3 runs (6 atoms, 7×7×7 k-mesh): from 10 s (bands at 35 k-points) to 44 s (bands at 320 k-points) on 4 vCPUs (Intel Xeon), summing to 66 s.", "BoltzTraP2, band interpolation and Boltzmann transport, 2 runs (6 atoms, 8 bands): 8 s (35 irreducible k-points) and 8 s (72 irreducible k-points) on 4 vCPUs (AMD EPYC).", "Together these used 5.5 vCPU-minutes."]}}